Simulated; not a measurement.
{"material": "amorphous Sn₆₈Zn₃₂ oxide", "family": "amorphous oxide semiconductors", "design": {"base": "Sn", "second": "Zn", "second_percent": 32, "third": null, "third_percent": 0, "fourth": null, "fourth_percent": 0}, "nominal_atomic_percent": {"O": 62.69, "Sn": 25.37, "Zn": 11.94}, "method": "The learned potential PET-MAD-S 1.6 cooled 6 melts of about 100 atoms (starting temperature 3300 to 3600 K) at 76 to 220 K/ps, with its pressure corrected to DFT's, to 45% of their starting temperature, and then to 300 K in a few ps. r²SCAN+rVV10 then relaxed each glass's atoms and volume at 0 K. Springs kept the hot anions from pairing. So fast a quench leaves more disorder than a real glass has, and the composition may really crystallise or unmix. VASP then calculated the cells in r²SCAN+rVV10 at one k-point, without spin. A cell counts as relaxed if no force is over 0.15 eV/Å. A learned potential proposes how the ions follow a strain or a field, and directions in which it slides are pinned. That can leave one cell's modulus a fifth too high. The moduli are Voigt's averages, an upper bound. Neighbours are counted within 1.32 times the cation's usual distance to its three nearest anions, and their means are over the cations. The mean bond length averages each kind of bond's median. The formation energy is from the elements' crystals and molecules, whose runs had their own cutoff and k-meshes, with no correction. The electrons' responses are plain r²SCAN's. ε∞ is from our DFT code, by perturbation theory on a 3×3×3 mesh, with the cells as VASP had relaxed them. The ions' part of κ is VASP's, with Born charges from a finite field at one k-point. The spectrum is VASP's, of independent electrons on a 3×3×3 mesh, with the empty bands raised by HSE06's shift. Tauc's line is fitted where α is 30,000 to 200,000 per cm, and no gap is given where it ends well below the cells' lowest transitions. The index is at 633 nm, from our DFT code's ε∞, with that spectrum's dispersion.", "check_against_measurements": {"summary": "Against measurements on dense films and bulk glasses of oxides and oxynitrides, this method's mean error, and its root-mean-square error in a change, were: density 1% low and 5% (45 cases); Young's modulus 18% low and 21% (29 cases); index 1% high and 3% (34 cases); dielectric constant κ 3% low and 37% (76 cases); Tauc gap 13% low and 23% (31 cases, and 1 with no value). Over amorphous materials of all sorts, they were 1% high and 2% for 50 bond lengths, and 1% high and 13% for 53 coordination numbers. No formation energy or thermal conductivity was compared. Those cases had ε∞ from VASP's finite field at one k-point, so the index and κ with our DFT code's ε∞ haven't been compared with measurements.", "properties": {"density": {"bar": "met", "least_change_taken_as_resolved": "12%"}, "Young's modulus": {"bar": "missed, with an error in a change of 21% (23% among films), against a bar of 11% and 64% for predicting no change", "least_change_taken_as_resolved": "26%"}, "refractive index": {"bar": "missed, with an error in a change of 4.1% among films, against a bar of 3.5% and 19% for predicting no change", "least_change_taken_as_resolved": "7%"}, "dielectric constant κ": {"bar": "missed, with an error in a change of 37% (45% among films), against a bar of 15% and 90% for predicting no change", "least_change_taken_as_resolved": "57%"}, "mean bond length": {"bar": "missed, with an error in a change of 2.7% among films, against a bar of 2% and 22% for predicting no change", "least_change_taken_as_resolved": "4%"}, "mean coordination number": {"bar": "missed, with an error in a change of 13% (15% among films), against a bar of 10% and 69% for predicting no change", "least_change_taken_as_resolved": "17%"}}}, "density_g_per_cm3": {"mean": 6.303, "standard_error": 0.051, "cells": 6}, "youngs_modulus_gpa": {"mean": 118.266, "standard_error": 7.847, "cells": 6}, "refractive_index": {"mean": 2.124, "standard_error": 0.008, "cells": 4}, "static_dielectric_constant": {"mean": 13.797, "standard_error": 0.302, "cells": 4}, "tauc_gap_ev": {"mean": 2.156, "standard_error": 0.087, "cells": 4}, "mean_coordination": {"mean": 5.373, "standard_error": 0.057, "cells": 6}, "mean_bond_length_angstrom": {"mean": 2.049, "standard_error": 0.003, "cells": 6}, "formation_energy_ev_per_atom": {"mean": -1.705, "standard_error": 0.01, "cells": 6}, "reuss_lower_bound_on_youngs_modulus_gpa": 108.786, "neighbours": {"O": {"Sn": {"number": 2.339, "median_distance_angstrom": 2.065}, "Zn": {"number": 0.86, "median_distance_angstrom": 2.006}}, "Sn": {"O": {"number": 5.778, "median_distance_angstrom": 2.065}}, "Zn": {"O": {"number": 4.514, "median_distance_angstrom": 2.006}}}, "spectrum": {"note": "Near and below the gap it includes the defect states that so fast a quench leaves.", "photon_energy_ev": [1.2, 1.7, 2.2, 2.7, 3.2, 3.7, 4.2, 4.7, 5.2], "epsilon_2": [0.0, 0.002, 0.019, 0.172, 0.424, 0.75, 1.032, 1.293, 1.487]}, "notes_on_the_results": {"remarks": ["1 of the 6 melts showed Bragg peaks at first, and ended amorphous only when cooled again, faster.", "HSE06's highest filled and lowest empty levels at Γ, which may be a defect's, lie 2.16, 2.15, 1.80, 2.21 eV apart in the cells. It puts the six levels on each side of the gap 1.17 eV further apart, on average, than r²SCAN does.", "Tauc's line is fitted to the cells' mean r²SCAN spectrum of independent electrons, raised by that much, where α is 30,000 to 200,000 cm⁻¹. α first reaches 10,000 cm⁻¹ at 2.65 eV and 100,000 cm⁻¹ at 4.25 eV.", "The cells' own indices are 2.127, 2.119, 2.144, 2.106, and those cells' mean density is 6.304 g/cm³."]}, "run_times": ["melt and quench on the learned potential PET-MAD-S 1.6, 3 runs (99 atoms): 2,217 to 3,724 s each on 16 vCPUs (Intel Xeon).", "r²SCAN response to a field in our DFT code, 4 runs (99 to 102 atoms): 28 to 36 s each on one H100."]}